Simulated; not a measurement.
{"formula": "La0.7Ca0.3Mg2Ni9", "space_group": "R-3m", "property": "random alloy", "of": {"alloy": "La1-xCaxMg2Ni9", "x": 0.3}, "method": {"name": "r²SCAN on a special quasirandom cell of 120 atoms, at 0 K and without the entropy of mixing", "program": "The DFT code, and icet 4.0 for the arrangement", "known_error": "We have no test on such alloys, and in our tests on eight alloys of two metals, the mixing energy missed the measured or fitted one by 17 meV per atom on average, and by 48 in Cu–Au."}, "notes": ["In our tests two codes' mixing energies differed by up to 1.3 meV per atom, which here would be 0.07 eV in the interaction parameter.", "In our tests on metals, r²SCAN made strong magnets' moments 14% too large on average, and gave moments to many that have no magnetic order, which can also shift a mixing energy.", "The cell holds only 3 Ca atoms, so it is a rough stand-in for a random alloy."], "values": {"mixing_energy_meV_per_atom": 0.7, "interaction_parameter_eV_per_shared_site": 0.042, "formation_energy_eV_per_atom": -0.172, "net_spin_moment_μB_per_atom": 0.28, "mean_sizes_of_spin_moments_in_atomic_spheres_μB": {"La": 0.06, "Ni": 0.45}, "density_g_per_cm3": 7.14, "volume_Å3_per_atom": 13.3, "volume_above_vegards_law_percent": 0.0}, "structure": {"cell": {"a": 4.853, "c": 23.47}, "sites": [[{"La": 0.7, "Ca": 0.3}, "3a", 0, 0, 0], ["Mg", "6c", 0, 0, 0.1447], ["Ni", "3b", 0, 0, 0.5], ["Ni", "6c", 0, 0, 0.3337], ["Ni", "18h", 0.1652, 0.8348, 0.2483]], "relaxed_in": "r²SCAN", "starting_structure": "one between the relaxed LaMg2Ni9 and CaMg2Ni9, both begun in the structure of LaMg2Ni9, which is a measured one from the Crystallography Open Database"}, "ground_state": {"method": "r²SCAN", "program": "dft", "energy_above_hull_meV_per_atom": 6}, "notes_on_the_results": {"notes": ["Among measured and predicted phases the hull is of LaNi5 (P6/mmm), MgNi2 (P6_3/mmc) and CaMg2Ni9 (R-3m), and lies 5 meV per atom below the end members in this structure, from which the mixing energy is taken.", "The mixing energy takes the end members on the cell's own k-points, and would be 0.7 meV per atom with them on their usual meshes. In our tests on small cells of metals, the k-points left errors of up to 4 meV per atom in the mixing energy.", "The cell's spins were started in the ferromagnetic order that was found for LaMg2Ni9, but any on Ca as they lie in CaMg2Ni9. No other start was tried, so a lower state may exist, and a real alloy's spins may be disordered. The mixing energy is taken from each end member's own lowest state, which for CaMg2Ni9 is ferromagnetic.", "The structure is the supercell's average, in LaMg2Ni9's symmetry, and the atoms lie up to 0.03 Å from its sites. A learned potential took the relaxation's first steps, and DFT finished it.", "The formation energy is relative to fcc Ca, double hcp La, hcp Mg and ferromagnetic fcc Ni."]}, "run_times": {"this_property": ["The learned potential PET-OMat, first guess at the structure, which DFT may not use, 2 runs (12 atoms): 8 to 10 s each on 4 vCPUs (Intel Xeon).", "r²SCAN single point, 3 runs (12 atoms): from 12 s (64 k-points, spin-polarised) to 21 s (256 k-points, spin-polarised, light settings) on 4 vCPUs (AMD EPYC), summing to 45 s.", "r²SCAN single point, 7 runs (spin-polarised): from 12 s to 47 s (both of those: 24 atoms, 128 k-points, light settings) on 16 vCPUs (AMD EPYC), summing to 2.7 min.", "r²SCAN relaxation, 3 runs (spin-polarised, 5 steps): from 11 s (12 atoms, 256 k-points) to 20 s (24 atoms, 128 k-points) on 16 vCPUs (AMD EPYC), summing to 51 s.", "r²SCAN single point, 4 runs (12 atoms, 256 k-points, spin-polarised, light settings): 41 s to 2.3 min each on 4 vCPUs (AMD EPYC), summing to 4.5 min.", "r²SCAN single point, 5 runs (spin-polarised, light settings): from 19 s (24 atoms, 128 k-points) to 3.0 min (12 atoms, 256 k-points) on 16 vCPUs (AMD EPYC), summing to 5.6 min.", "r²SCAN single point with band energies (12 atoms, 784 k-points, bands at 154 k-points, spin-polarised): 26 s on 16 vCPUs (AMD EPYC).", "r²SCAN single point, 8 runs (12 atoms): from 13 s to 32 s (both of those: 256 k-points, spin-polarised, light settings) on 4 vCPUs, summing to 2.4 min.", "r²SCAN single point, 11 runs (spin-polarised): from 10 s (12 atoms, 256 k-points, light settings) to 92 s (12 atoms, 640 k-points) on 16 vCPUs, summing to 6.0 min.", "r²SCAN single point (120 atoms, 64 k-points, spin-polarised): 12 min on 32 vCPUs (AMD EPYC).", "r²SCAN relaxation, 3 runs (spin-polarised): from 12 s (12 atoms, 256 k-points, 5 steps) to 48 s (24 atoms, 128 k-points, 4 steps) on 16 vCPUs, summing to 1.8 min.", "r²SCAN relaxation (120 atoms, 32 k-points, spin-polarised, 4 steps): 20 min on 32 vCPUs (Intel Xeon).", "r²SCAN single point with band energies (12 atoms, 784 k-points, bands at 154 k-points, spin-polarised): 25 s on 16 vCPUs (AMD EPYC).", "The learned potential PET-OMat, relaxations of the shaken end members, with the choice of their supercell (120 atoms): 50 s on 4 vCPUs (AMD EPYC).", "icet and the learned potential PET-OMat, search for a special quasirandom structure, and its relaxation to start DFT from (120 atoms): 30 s on 4 vCPUs (AMD EPYC).", "Together these used 22 vCPU-hours.", "Its runs, timed or not, include those on its pure end members."]}}